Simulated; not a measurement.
{"formula": "Sr2CrMoO6", "space_group": "C2/m", "property": "surface energy and band edges", "of": {"face": "(1 1 1)", "termination": "half a plane of O, with half a plane of O at 0.17 Å and O at 1.35 Å beneath it as cut"}, "method": {"name": "r²SCAN+U (U = 1 eV on Cr and 2.7 eV on Mo) on a slab", "program": "dft"}, "notes": ["Those differ slightly, which adds to the error of any difference between the runs, and can by itself fail a check.", "The cut isn't flat, but goes round some atoms.", "The cut breaks 27.5 Sr–O (2.62 to 2.87 Å) and 9.2 Cr–O (1.96 to 1.97 Å) bonds per nm², for the two new faces together.", "In the slab, the orbitals that have a U started from the crystal's own filling. The free atoms were slightly shaken. The outer ions' other fillings weren't searched, and one may lie lower.", "The slab is bare and stoichiometric. A learned potential (PET-OMat) chose its cut and starting positions, from which r²SCAN+U relaxed it.", "The remaining notes are on the crystal's structure and ground state.", "The gap in r²SCAN+U may be too narrow, but a U on Mo or W can also open a gap in a crystal that is really a metal.", "r²SCAN+U can choose the wrong magnetic order, or give one to a crystal that really has none.", "With a U, an order of the d orbitals can distort a crystal far more than it really does."], "caution": "Some of these results are doubtful; see the notes after them.", "values": {"surface_energy_J_per_m2": null, "ionisation_energy_eV": null, "electron_affinity_eV": null}, "structure": {"cell": {"a": 9.513, "b": 5.594, "c": 5.608, "beta": 126.12}, "sites": [["Sr", "4i", 0.2501, 0, 0.7479], ["Cr", "2a", 0, 0, 0], ["Mo", "2d", 0, 0.5, 0.5], ["O", "4i", 0.2541, 0, 0.2198], ["O", "8j", 0.0184, 0.2486, 0.2666]], "relaxed_in": "r²SCAN+U (U = 1 eV on Cr and 2.7 eV on Mo)", "starting_structure": "a calculated one from the Open Quantum Materials Database", "slab": {"atoms": 80, "thickness_A": 11.0, "surface_cell": {"a": 7.92, "b": 11.04, "gamma": 90.1}}}, "ground_state": {"method": "r²SCAN+U", "program": "dft", "energy_above_hull_meV_per_atom": 0, "magnetic_order": "antiferromagnetic"}, "notes_on_the_results": {"notes": ["The slab, or the cell that it's set against, may not have kept the crystal's state of spins and orbitals. So its figures are unreliable, and none is given as a value.", "The remaining notes are on the crystal's structure and ground state.", "The crystal's relaxation began in space group Fm-3m with 10 atoms in the primitive cell, and didn't keep that symmetry."], "on_the_method": {"known_error": "None applies, since it gives no value."}}, "run_times": {"this_property": ["The learned potential PET-OMat, first guess at the structure, which DFT may not use (20 atoms): 8 s on 4 vCPUs (Intel Xeon).", "The learned potential PET-OMat, screening and relaxations of candidate slabs, 4 runs: from 1.9 min (at most 96 atoms, 1 face) to 13 min (at most 200 atoms, 3 faces) on 16 vCPUs (AMD EPYC), summing to 21 min.", "r²SCAN+U relaxation in a fixed cell, 12 runs (spin-polarised): from 81 s (20 atoms, 144 k-points, 5 steps) to 15 min (100 atoms, 12 k-points, cell with vacuum, 9 steps) on 16 vCPUs (AMD EPYC), summing to 72 min.", "r²SCAN+U relaxation in a fixed cell (100 atoms, 28 k-points, spin-polarised, cell with vacuum, 8 steps): 15 min on 32 vCPUs (AMD EPYC).", "r²SCAN+U single point, 20 runs (spin-polarised): from 15 s (20 atoms, 144 k-points) to 23 min (100 atoms, 18 k-points, cell with vacuum) on 16 vCPUs (AMD EPYC), summing to 96 min.", "r²SCAN+U single point, 2 runs (100 atoms, 60 k-points, spin-polarised, cell with vacuum): 16 to 20 min each on 32 vCPUs (AMD EPYC).", "r²SCAN+U single point with band energies, 4 runs (spin-polarised): from 11 s (20 atoms, 80 k-points, bands at 1 k-point) to 12 min (100 atoms, 18 k-points, bands at 22 k-points, cell with vacuum) on 16 vCPUs (AMD EPYC), summing to 31 min.", "r²SCAN+U single point with band energies (20 atoms, 36 k-points, bands at 1 k-point, spin-polarised): 19 s on 4 vCPUs (AMD EPYC).", "HSE06 single point with band energies (20 atoms, 36 k-points, bands at 2 k-points, spin-polarised): 58 s on 16 vCPUs (AMD EPYC).", "PBEsol+U single point, 2 runs (20 atoms, 12 k-points, spin-polarised): 9 s each on 4 vCPUs (AMD EPYC).", "PBEsol+U search for the lowest filling of the orbitals (20 atoms, 12 k-points, spin-polarised, light settings): 34 s on 4 vCPUs (AMD EPYC).", "HSE06 single point with band energies (20 atoms, 36 k-points, bands at 2 k-points, spin-polarised): 3.8 min on 16 vCPUs (AMD EPYC).", "HSE06 single point, unfinished (80 atoms, 6 k-points, spin-polarised, cell with vacuum): 5.0 h on 32 vCPUs (AMD EPYC).", "HSE06 single point, unfinished, 2 runs (60 atoms, spin-polarised, cell with vacuum): 7.1 h (12 k-points) and 20 h (6 k-points) on 16 vCPUs (AMD EPYC).", "r²SCAN+U relaxation in a fixed cell (20 atoms, 900 k-points, spin-polarised, 4 steps): 57 min on 16 vCPUs (AMD EPYC).", "HSE06 single point (60 atoms, 6 k-points, spin-polarised, cell with vacuum): 74 min on 16 vCPUs (AMD EPYC).", "Together these used 715 vCPU-hours.", "These runs were for 6 cuts of its faces together."]}}